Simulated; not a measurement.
{"property": "how strain changes a hop's barrier", "host": "anatase TiO2", "formula": "TiO2", "defect": "an interstitial Cu", "symbol": "Cu_i", "method": "Plane-wave PAW DFT in our DFT code, in a supercell of 162 sites with one k-point away from Γ, Gaussian smearing of 0.01 eV and no symmetry, at 0 K and without vibrations, dispersion or spin–orbit coupling. The starts are the lowest form and the highest saddle of the lowest path for long-range travel that a search with elastic bands had found in r²SCAN, without strain and with an older build. r²SCAN relaxed the atoms to 0.005 eV/Å without strain, and to 0.01 at each strain of the series. The saddle, to twice those forces, came from a minimum-mode search that tested its curvature and order once but not its ends, and was mostly followed by relaxations across that mode and our own Newton steps along it. HSE06 and PBEsol each moved the atoms again, without strain. Each method has its own lattice and elastic constants, and its cutoff's middle is 570 eV in r²SCAN, 510 eV in HSE06 and 510 eV in PBEsol. Each relaxed cell was searched for lower electronic states. A strained one starts from the unstrained structure and magnetic order, so another form may come lower under strain. Dipoles come from the stress less the perfect supercell's, averaged over the defect's own symmetry. Charged formation energies have Kumagai and Oba's correction, with r²SCAN's static permittivity and its slope in the strain. Their dipoles take the band edge's own slope, in place of the program's estimated offset. A barrier is a plain difference of energies.", "known_error": "This kind missed its check against measurements. The main methods missed five measured migration volumes, all small, by 93% of their mean size on average. Only one was in a host with a gap, germanium, where r²SCAN has the right sign but over twice the size. No saddle's anisotropy was checked. A migration volume can depend on the supercell's size, mostly in oxides and Ge. In r²SCAN a larger supercell changed 13 of 77 migration volumes by over 10% and 0.5 Å³, with a median of 19% among those. Ten of them were among the 32 in oxides, and two among the five in Ge.", "definitions": "Strain and stress are positive in tension. The conventional cell's a lies along x and its b in the plane of x and y, and tensors are listed as xx, yy, zz, yz, xz and xy. The elastic dipole is minus the formation energy's slope in the strain, with the atoms' chemical potentials fixed. The relaxation volume is that energy's slope in the pressure, where 1 Å³ is 6.24 meV/GPa. It's the crystal's change of volume at a fixed number of sites. An atom's listed neighbours are only its nearest, and may leave out bonds that are over about a tenth longer. A charged defect's values depend on where its electrons go, and have the Fermi level tied to the valence band's top unless they name the conduction band. Where a strain splits either edge, dipoles and slopes take its mean. The barrier is the saddle's energy over the lowest form's, which needn't lie beside it, and leaves out the defect's formation. The migration dipole is the saddle's less the mean over the lowest form's orientations, and a positive migration volume means that pressure raises the barrier. Under biaxial strain the crystal is a film on the named plane with a free face, and under uniaxial stress a bar along the named direction with free sides, both by linear elasticity. Slopes are for the printed orientation under each equivalent plane or direction. The series takes at each sign the one that lowers the energy most, as if the defect could turn, and does so for the form and the saddle separately, so it gives the easiest copy of this hop, which needn't be enough for long-range travel. The barrier's slopes hold only while a strain splits the lowest form's orientations by less than kT.", "notes": ["This host's static permittivity grows quickly under tension, and its inverse is extrapolated linearly, so charged states' values there are less sure.", "This charge needn't be the stable one at a given Fermi level."], "host_crystal": {"space_group": "I4_1/amd", "a_b_c_Å": {"r²SCAN": [3.777, 3.777, 9.581], "HSE06": [3.759, 3.759, 9.586], "PBEsol": [3.77, 3.77, 9.553]}, "volume_per_atom_Å3": {"r²SCAN": 11.39, "HSE06": 11.29, "PBEsol": 11.31}, "bulk_modulus_GPa": {"r²SCAN": 189, "HSE06": 201, "PBEsol": 181}, "elastic_constants_in_r²SCAN_GPa": {"C11": 363, "C12": 159, "C13": 152, "C33": 209, "C44": 51, "C66": 65}, "band_gap_eV": {"r²SCAN": 2.52, "HSE06": 3.71, "PBEsol": 2.1}, "gap_under_pressure_meV_per_GPa": {"r²SCAN": -3.4, "HSE06": -1.3, "PBEsol": -7.5}}, "lowest_form": {"charge": 1, "net_spin_μB": 0, "structure_in_r²SCAN": {"point_group_within_0.1_Å": "-42m", "in_words": "One Cu lies between the sites, with 4 O at 1.99 to 2.00 Å and 4 Ti at 2.78 to 2.79 Å.", "nearest_atoms_Å": ["Cu 0.00 0.00 0.00", "O 0.00 -1.95 -0.40", "O 1.96 0.00 0.41", "O -1.96 0.00 0.41", "O 0.00 1.96 -0.40", "Ti 1.96 1.97 0.01", "Ti 1.96 -1.96 0.01", "Ti -1.97 -1.96 0.01", "Ti -1.97 1.97 0.01"]}, "Bader_charges_and_volumes_in_r²SCAN": "Cu +0.82 e and 10.8 Å³; the perfect host's O -1.19 e and 13.6 Å³; the perfect host's Ti +2.37 e and 6.9 Å³", "elastic_dipole_eV": {"r²SCAN": [9.4, 9.4, 7.6, 0.0, 0.0, 0.0], "HSE06": [9.2, 9.2, 7.4, 0.0, 0.0, 0.0], "PBEsol": [8.6, 8.6, 7.5, 0.0, 0.0, 0.0]}, "relaxation_volume_Å3": {"r²SCAN": 7.0, "HSE06": 6.5, "PBEsol": 6.9}, "relaxation_volume_with_the_Fermi_level_at_the_conduction_band_Å3": {"r²SCAN": 6.4, "HSE06": 6.2, "PBEsol": 5.7}}, "saddle": {"charge": 1, "net_spin_μB": 0, "structure_in_r²SCAN": {"point_group_within_0.1_Å": "2/m", "in_words": "One Cu lies between the sites, with 2 O at 1.91 Å, 4 O at 2.26 to 2.27 Å and 4 Ti at 2.58 to 2.59 Å.", "nearest_atoms_Å": ["Cu 0.00 0.00 0.00", "O 0.99 0.00 -1.64", "O -0.99 0.00 1.64", "O 0.94 -1.91 0.79", "O -0.94 -1.90 -0.79", "O 0.94 1.90 0.79", "O -0.94 1.91 -0.79", "Ti -1.01 -2.01 1.26", "Ti 1.01 2.01 -1.26", "Ti 1.01 -2.02 -1.27", "Ti -1.01 2.02 1.27"]}, "Bader_charges_and_volumes_in_r²SCAN": "Cu +0.83 e and 9.9 Å³", "elastic_dipole_eV": {"r²SCAN": [5.7, 16.8, 9.3, 0.0, 0.0, 0.0], "HSE06": [5.5, 16.9, 9.7, 0.0, -0.3, 0.0], "PBEsol": [5.8, 15.7, 8.9, 0.0, 0.0, 0.0]}, "relaxation_volume_Å3": {"r²SCAN": 8.4, "HSE06": 8.2, "PBEsol": 8.4}, "relaxation_volume_with_the_Fermi_level_at_the_conduction_band_Å3": {"r²SCAN": 7.9, "HSE06": 8.0, "PBEsol": 7.2}}, "hop": {"largest_moves_between_its_ends": "Cu by (-1.9, 0.0, -2.4) Å", "barrier_eV": {"r²SCAN": 0.58, "HSE06": 0.59, "PBEsol": 0.54}, "migration_dipole_eV": {"r²SCAN": [-3.7, 7.4, 1.7, 0.0, 0.0, 0.0], "HSE06": [-3.7, 7.6, 2.3, 0.0, -0.3, 0.0], "PBEsol": [-2.8, 7.1, 1.4, 0.0, 0.0, 0.0]}, "migration_volume_Å3": {"r²SCAN": 1.5, "HSE06": 1.7, "PBEsol": 1.4}, "slopes_of_the_barrier": {"meV_per_%_of_biaxial_strain": {"(0 0 1)": {"r²SCAN": -12, "HSE06": -7, "PBEsol": -22}}, "meV_per_%_of_strain_under_uniaxial_stress": {"[1 0 0]": {"r²SCAN": 61, "HSE06": 66, "PBEsol": 49}, "[0 1 0]": {"r²SCAN": -71, "HSE06": -71, "PBEsol": -67}}}, "classical_rates_with_an_assumed_prefactor_of_1e13_per_s": {"at_400_°C": {"log10_of_hops_per_s": {"r²SCAN": 8.7, "HSE06": 8.6, "PBEsol": 9.0}, "factor_at_1_GPa_of_pressure": {"r²SCAN": 0.86, "HSE06": 0.83, "PBEsol": 0.86}, "range_of_the_methods_in_decades": 0.3}}}, "agreement_of_the_methods": "Each of the defect's volumes and slopes has 3 methods. Of the 8 that aren't close to zero, they agree on every sign, and their range is a median 11% of the largest size. With r²SCAN in VASP at 600 eV, on the same lattice, elastic constants and k-points, the migration volume is 1.5 Å³ against 1.5, which differs by 0% of the host's volume per atom. Its dipole's components change by up to 0.0 eV and its principal values by 0.0, of at most 7.4.", "series_in_r²SCAN": {"hydrostatic_pressure": {"volume_change_%": [-1.5, 0.0, 1.5], "pressure_GPa": [2.9, 0.0, -2.78], "lowest_form": {"mean_distance_from_Cu_to_its_4_nearest_O_Å": [1.996, 1.996, 1.997]}, "saddle": {"mean_distance_from_Cu_to_its_2_nearest_O_Å": [1.904, 1.914, 1.925]}, "barrier_eV": [0.606, 0.578, 0.554]}, "biaxial_strain_on_(0 0 1)": {"strain_%": [-2.0, -1.0, 0.0, 1.0, 2.0], "stress_GPa": [-5.89, -2.97, 0.0, 3.04, 6.17], "volume_change_per_unit_strain": 0.54, "lowest_form": {"mean_distance_from_Cu_to_its_4_nearest_O_Å": [1.987, 1.991, 1.996, 2.002, 2.007]}, "saddle": {"mean_distance_from_Cu_to_its_2_nearest_O_Å": [1.963, 1.937, 1.914, 1.893, 1.876]}, "barrier_eV": [0.594, 0.588, 0.578, 0.563, 0.54]}, "uniaxial_stress_along_[1 0 0]_unless_another_is_named": {"strain_%": [-1.0, 0.0, 1.0], "stress_GPa": [-2.46, 0.0, 2.42], "volume_change_per_unit_strain": 0.22, "lowest_form": {"mean_distance_from_Cu_to_its_4_nearest_O_Å": [1.994, 1.996, 1.999]}, "saddle": {"direction": ["[1 0 0]", null, "[0 1 0]"], "mean_distance_from_Cu_to_its_2_nearest_O_Å": [1.919, 1.914, 1.902]}, "barrier_eV": [0.515, 0.578, 0.509]}}, "run_times": ["r²SCAN relaxation and search for lower states of the perfect supercell, in our DFT code (162 atoms): 199 s on 8 vCPUs (AMD EPYC).", "r²SCAN relaxation and search for lower states, in our DFT code (163 atoms): 1,433 s on 8 vCPUs (Intel Xeon).", "r²SCAN relaxations and searches for lower states under strain of the perfect supercell, in our DFT code, 4 runs (162 atoms): 384 to 749 s each on 8 vCPUs (AMD EPYC).", "r²SCAN relaxations and searches for lower states under strain, in our DFT code (163 atoms): 7,146 s on 8 vCPUs (Intel Xeon).", "r²SCAN saddle search and search for lower states, in our DFT code (163 atoms): 1,660 s on 8 vCPUs (AMD EPYC).", "r²SCAN saddle searches and searches for lower states under strain, in our DFT code (163 atoms): 4,678 s on 8 vCPUs (Intel Xeon).", "HSE06 relaxation and search for lower states of the perfect supercell, in our DFT code (162 atoms): 39 s on one H200.", "HSE06 relaxation and search for lower states, in our DFT code (163 atoms): 43 s on one H100.", "HSE06 saddle search and search for lower states, in our DFT code (163 atoms): 42 s on one H100.", "PBEsol relaxation and search for lower states of the perfect supercell, in our DFT code (162 atoms): 100 s on 8 vCPUs (AMD EPYC).", "PBEsol relaxation and search for lower states, in our DFT code (163 atoms): 210 s on 8 vCPUs (Intel Xeon).", "PBEsol saddle search and search for lower states, in our DFT code (163 atoms): 188 s on 8 vCPUs (Intel Xeon)."]}